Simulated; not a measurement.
{"formula": "Sc3C4", "space_group": "P4/mnc", "property": "lattice thermal conductivity", "of": {"temperature_K": 600}, "method": {"name": "the phonons' Boltzmann equation with three-phonon, four-phonon and isotope scattering but none by electrons, and wave-like tunnelling between branches, on forces from r²SCAN", "program": "The DFT code, phono3py 4.13 and FourPhonon 1.3, with our own scripts for the force constants", "known_error": "In our test on six metals, against the lattice's part in published calculations that have the electrons' scattering, three came within 15% and three were about 2 to 4 times too high, and four carbides and nitrides that we checked for their high values were 4 to 9 times too high."}, "notes": ["The conductivity is a mean over directions, for the perfect lattice as it is at 0 K, whether or not that survives to this temperature.", "The force constants were fitted to the forces in 20 randomly displaced supercells, without the long-range forces of Born charges, which need a gap.", "In r²SCAN the crystal has no gap, or one of under 0.1 eV. Heat that electrons carry, which is most of a good metal's, is left out, and so is their scattering of phonons. In our test, InAs, InSb and black phosphorus, whose calculated gaps are under 0.1 eV, came within 13% of their measured conductivities. Cu, TiC and θ-TaN came within 15% of the lattice's part in published calculations that have that scattering, but W was 4 times as high. Al was about 2 to 3.5 times as high as published even without it. TiN, HfN, TaC and NbC, which were checked for their high values, were 4 to 9 times as high as published lattice parts.", "The strongest bonds set the cubic forces' share, which says little of a loosely held atom.", "The carriers' medians are weighted by the heat that each mode carries, and that of the free path needn't be the product of the other two. These medians follow whichever modes still carry the heat, so more scattering can raise them.", "Branches are counted from the lowest at each wavevector.", "The phonons' mesh has 75 wavevectors, and a listed mode's share of the heat is that of all its equivalent wavevectors together. The modes nearest Γ also stand for the longer waves that the mesh misses, so their shares, and those of the lowest frequencies, depend on the mesh.", "Tunnelling between branches is in the conductivity, and is left out of the shares of the heat and of the medians.", "The grains' walls are taken to scatter every phonon. The values by axis within one grain have the bulk crystal's tunnelling.", "An element's sites are numbered in the order in which the structure lists them.", "The heat capacity and the diffusivity too are the vibrations' alone.", "The supercells' electrons are smeared by 0.2 eV, which weakens any anomaly that comes from the Fermi surface.", "Wavevectors q are in the reciprocal axes of the conventional cell."], "values": {"conductivity_W_per_m_K": 3.9, "conductivity_by_axis_W_per_m_K": {"a": 4.4, "b": 4.4, "c": 2.9}, "isotopically_pure_conductivity_W_per_m_K": 3.9, "conductivity_in_100_nm_grains_W_per_m_K": 3.1, "conductivity_by_axis_within_one_100_nm_grain_W_per_m_K": {"a": 3.6, "b": 3.6, "c": 2.3}, "frequency_below_which_heat_is_carried_in_100_nm_grains_cm-1": {"50%": 95, "90%": 210}, "percent_of_heat_by_the_lowest_three_branches_in_100_nm_grains": 56, "lattice_thermal_diffusivity_mm2_per_s": 1.3, "isochoric_heat_capacity_MJ_per_m3_K": 3.05, "heat_carriers": {"median_free_path_nm": 23, "median_speed_km_per_s": 4.4, "median_lifetime_ps": 4.4, "percent_of_heat_capacity_that_carries_half_the_heat": 0.5}, "frequency_below_which_heat_is_carried_cm-1": {"50%": 93, "90%": 177}, "percent_of_heat_by_frequency_cm-1": {"0 to 50": 14, "50 to 100": 47, "100 to 150": 26, "150 to 200": 5, "200 to 250": 3, "250 to 300": 2, "over 300": 4}, "percent_of_heat_by_branch": {"1": 23, "2": 21, "3": 17, "4": 5, "5": 14, "6": 2, "7 to 210": 18}, "modes_that_carry_the_most_heat": [{"branch": 5, "at": "q = (1/5, 0, 1/3)", "equivalent_wavevectors": 8, "frequency_cm-1": 93, "speed_km_per_s": 7.3, "lifetime_ps": 5.0, "percent_of_heat": 7.1}, {"branch": 3, "at": "q = (1/5, 0, 0)", "equivalent_wavevectors": 4, "frequency_cm-1": 78, "speed_km_per_s": 8.3, "lifetime_ps": 5.8, "percent_of_heat": 6.6}, {"branch": 1, "at": "q = (1/5, 0, 1/3)", "equivalent_wavevectors": 8, "frequency_cm-1": 58, "speed_km_per_s": 5.0, "lifetime_ps": 7.8, "percent_of_heat": 5.3}, {"branch": 2, "at": "q = (1/5, 0, 0)", "equivalent_wavevectors": 4, "frequency_cm-1": 48, "speed_km_per_s": 5.3, "lifetime_ps": 11, "percent_of_heat": 5.2}, {"branch": 1, "at": "q = (1/5, 0, 0)", "equivalent_wavevectors": 4, "frequency_cm-1": 39, "speed_km_per_s": 4.4, "lifetime_ps": 13, "percent_of_heat": 4.2}, {"branch": 3, "at": "q = (1/5, 1/5, 0)", "equivalent_wavevectors": 4, "frequency_cm-1": 107, "speed_km_per_s": 7.7, "lifetime_ps": 5.0, "percent_of_heat": 4.0}, {"branch": 5, "at": "q = (1/5, 1/5, 1/3)", "equivalent_wavevectors": 8, "frequency_cm-1": 116, "speed_km_per_s": 6.8, "lifetime_ps": 3.5, "percent_of_heat": 3.8}, {"branch": 2, "at": "q = (1/5, 1/5, 1/3)", "equivalent_wavevectors": 8, "frequency_cm-1": 76, "speed_km_per_s": 5.0, "lifetime_ps": 4.3, "percent_of_heat": 2.6}], "heat_capacity_weighted_anharmonic_linewidth_percent_of_frequency": 2.8, "cubic_forces_at_classical_thermal_displacements_percent_of_harmonic": 22, "four_phonon_percent_of_heat_carrying_phonons_scattering": 8, "tunnelling_percent_of_conductivity": 20}, "structure": {"cell": {"a": 7.502, "c": 15.034}, "sites": [["Sc", "2a", 0, 0, 0], ["Sc", "4e", 0, 0, 0.3123], ["Sc", "8h", 0.1985, 0.4032, 0], ["Sc", "16i", 0.1, 0.7127, 0.1434], ["C", "4e", 0, 0, 0.1569], ["C", "4e", 0, 0, 0.4574], ["C", "8g", 0.3502, 0.8502, 0.25], ["C", "8h", 0.1063, 0.6966, 0], ["C", "16i", 0.0975, 0.3071, 0.3322]], "relaxed_in": "r²SCAN", "starting_structure": "a calculated one from the Materials Project"}, "ground_state": {"method": "r²SCAN", "program": "dft", "energy_above_hull_meV_per_atom": 0, "magnetic_order": "none"}, "notes_on_the_results": {"notes": ["The conductivity would be 8% higher without four-phonon scattering, and unchanged in the relaxation-time approximation.", "Our own correction for the longest sound waves, which phono3py's mesh samples poorly, gives 16% of the conductivity.", "Tunnelling isn't calculated again for the mean values without four-phonon scattering, with one isotope of each element and in grains, but is held at 0.76 W/(m K).", "By the fitted force constants, the lowest optical mode at Γ is 85 cm⁻¹, moving the atoms mostly perpendicular to c, with 78% of its kinetic energy on Sc (38% on Sc4 and 29% on Sc3) and 22% on C (10% on C5); and the lowest mode of the waves that double the cell, at Z, is 49 cm⁻¹, moving the atoms mostly perpendicular to c, with 75% of its kinetic energy on Sc (39% on Sc4 and 21% on Sc3) and 25% on C (11% on C5).", "A separate calculation of its harmonic spectrum, by frozen waves, found no imaginary mode at its own wavevectors."]}, "run_times": {"this_property": ["Drawing of randomly displaced supercells: 5 s on 4 vCPUs (Intel Xeon).", "r²SCAN single point, 24 runs: from 2.7 min (280 atoms, 2×2×2 k-mesh) to 12 min (350 atoms, 12 k-points) on 16 vCPUs (AMD EPYC), summing to 2.1 h.", "phono3py and FourPhonon, phonon Boltzmann transport with three-phonon scattering and randomly sampled four-phonon processes, after a fit of force constants to given forces (70 atoms, 75 three-phonon q-points): 13 min on 16 vCPUs (AMD EPYC).", "Together these used 37 vCPU-hours."]}}